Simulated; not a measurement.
{"material": "monolayer WS₂ on W(100)", "family": "contacts to monolayer semiconductors", "design": {"channel": "WS2", "contact": "W", "face": "(100)"}, "system": "monolayer WS₂ on W(100)", "channel": "WS₂", "contact": "W", "contact_structure": "bcc", "contact_face": "(100)", "method": "One unstrained sheet on a slab of the contact, relaxed in r²SCAN+rVV10 by our DFT code, with 0.1 eV of Gaussian smearing, from a structure that the learned potential PET-MAD had chosen and relaxed. The free sheet's HSE06 band edges, with spin–orbit shifts from r²SCAN in VASP, are placed by the electrostatic potential at the sheet's innermost atoms. The values are the cells' weighted mean.", "check_against_measurements": {"summary": "Against published spectra of 18 monolayers on clean conductors (such as those of Bruix et al.), hole barriers were 0.20 eV off (root mean square, and 0.64 at worst), and the change from one channel to another 0.13 eV off, while three monolayer transistors' electron barriers (Xing et al. and Liu et al.) were 0.16 to 0.63 eV under the calculated ones. The change from one contact to another is much less sure: in those spectra it was 0.23 eV off, no better than predicting no change (0.20), and in devices, mostly of thicker flakes that were calculated as one sheet, it was 0.34 eV off against 0.42, a gain that rests on one laboratory's series, with only 5 of 14 large calculated changes measured at half their size or more. One more measured contact gave no result, as its relaxation didn't settle. A later comparison, with one spectrum each of MoSSe, WSSe, PtTe₂, phosphorene, arsenene and PbI₂ (such as that of Sakano et al.), was worse: their hole barriers were 0.38 eV off (0.73 for phosphorene), and a change of channel 0.41 eV, against 0.73 for predicting none. Beyond those, only the dichalcogenides of Mo and W, PtSe₂, InSe and GaSe were compared. The other properties, the metallic compounds and most of the other contacts weren't.", "properties": {"electron barrier": {"bar": "missed, with an error of 0.23 eV in a change of contact in spectra, against 0.20 for predicting no change, though it met the bar in devices and, over all the spectra, for a change of channel", "least_change_taken_as_resolved": "0.45 eV"}, "hole barrier": {"bar": "missed, with an error of 0.23 eV in a change of contact in spectra, against 0.20 for predicting no change, though it met the bar in devices and, over all the spectra, for a change of channel", "least_change_taken_as_resolved": "0.45 eV"}}, "failed": {"a barrier's change between two contacts, against spectra": "an error in a change of 0.23 eV, against a bar of 0.40 and 0.20 for predicting no change, though it beat that against devices"}}, "limits": "This is an ideal, clean and static contact to an undoped sheet, unlike a metal that is evaporated straight onto one. The free sheet's edges are moved rigidly, which leaves out the contact's screening of the gap and the mixing of their states. Barriers read from transistors can be far lower. Only pure Fe, Co and Ni have spin, and no charge density wave is looked for. The sheet can shift one thin slab's work function by up to about 0.3 eV.", "caution": "Some of these results are doubtful; see the notes after them.", "definitions": "The electron barrier is the sheet's conduction edge less the Fermi level, and the hole barrier the Fermi level less its valence edge. The spacing is between the two facing planes of atoms. The work of separation parts the two without letting either relax.", "free_sheet": {"structure": "2H", "lattice_A": [3.17, 3.17], "ionisation_energy_eV": 5.89, "electron_affinity_eV": 3.823}, "values": {"electron_barrier_eV": 0.759, "hole_barrier_eV": 1.307, "work_function_of_slab_underside_eV": 4.205, "vacuum_level_change_on_adding_sheet_eV": 0.334, "rigid_work_of_separation_J_per_m2": 1.929, "spacing_between_outer_planes_A": 2.302}, "cells": [{"contact_thickness": "6 planes", "contact_strains": [0.0026, -0.0077], "area_A2": 69.6, "weight": 0.5, "values": {"electron_barrier_eV": 0.773, "hole_barrier_eV": 1.293, "work_function_of_slab_underside_eV": 4.222, "vacuum_level_change_on_adding_sheet_eV": 0.331, "rigid_work_of_separation_J_per_m2": 1.918, "spacing_between_outer_planes_A": 2.298}, "largest_force_eV_per_A": 0.024, "structure_from_learned_potential": {"cell_A": [[3.17, 0.0, 0.0], [0.0, 21.959, 0.0], [0.0, 0.0, 27.393]], "symbols": ["W", "S", "S", "W", "S", "S", "W", "S", "S", "W", "S", "S", "W", "S", "S", "W", "S", "S", "W", "S", "S", "W", "S", "S", "W", "W", "W", "W", "W", "W", "W", "W", "W", "W", "W", "W", "W", "W", "W", "W", "W", "W", "W", "W", "W", "W", "W", "W", "W", "W", "W", "W", "W", "W", "W", "W", "W", "W", "W", "W", "W", "W", "W", "W", "W", "W"], "positions_A": [[2.294, 20.137, 18.612], [2.345, 21.994, 20.156], [2.356, 21.974, 17.033], [3.937, 22.921, 18.599], [3.899, 24.756, 20.163], [3.888, 24.782, 17.04], [2.308, 25.7, 18.614], [2.332, 27.493, 20.213], [2.347, 27.586, 17.075], [3.918, 28.46, 18.676], [3.892, 30.206, 20.329], [3.865, 30.355, 17.165], [2.298, 31.166, 18.791], [2.316, 32.961, 20.393], [2.341, 32.994, 17.237], [3.904, 33.868, 18.82], [3.88, 35.727, 20.33], [3.842, 35.608, 17.162], [2.29, 36.569, 18.721], [2.346, 38.451, 20.228], [2.379, 38.341, 17.09], [3.94, 39.322, 18.645], [3.887, 41.19, 20.176], [3.868, 41.134, 17.051], [0.099, 18.895, 14.683], [-0.107, 15.812, 14.718], [0.051, 12.64, 14.726], [0.068, 9.319, 14.728], [-0.117, 6.151, 14.734], [0.1, 3.061, 14.686], [-0.128, 0.002, 14.685], [1.565, 17.271, 13.235], [1.611, 14.135, 13.274], [1.573, 10.979, 13.303], [1.607, 7.823, 13.276], [1.576, 4.691, 13.239], [1.58, 1.562, 13.217], [1.594, 20.402, 13.218], [0.0, 15.685, 11.579], [0.0, 12.548, 11.579], [0.0, 9.411, 11.579], [0.0, 6.274, 11.579], [0.0, 3.137, 11.579], [0.0, 21.959, 11.579], [0.0, 18.822, 11.579], [1.585, 14.117, 10.07], [1.585, 10.98, 10.07], [1.585, 7.843, 10.07], [1.585, 4.706, 10.07], [1.585, 1.568, 10.07], [1.585, 20.391, 10.07], [1.585, 17.254, 10.07], [0.0, 12.548, 8.389], [0.0, 9.411, 8.389], [0.0, 6.274, 8.389], [0.0, 3.137, 8.389], [0.0, 0.0, 8.389], [0.0, 18.822, 8.389], [0.0, 15.685, 8.389], [1.585, 10.98, 7.0], [1.585, 7.843, 7.0], [1.585, 4.706, 7.0], [1.585, 1.568, 7.0], [1.585, 20.391, 7.0], [1.585, 17.254, 7.0], [1.585, 14.117, 7.0]]}, "structure_after_dft": {"cell_A": [[3.17, 0.0, 0.0], [0.0, 21.959, 0.0], [0.0, 0.0, 27.393]], "symbols": ["W", "S", "S", "W", "S", "S", "W", "S", "S", "W", "S", "S", "W", "S", "S", "W", "S", "S", "W", "S", "S", "W", "S", "S", "W", "W", "W", "W", "W", "W", "W", "W", "W", "W", "W", "W", "W", "W", "W", "W", "W", "W", "W", "W", "W", "W", "W", "W", "W", "W", "W", "W", "W", "W", "W", "W", "W", "W", "W", "W", "W", "W", "W", "W", "W", "W"], "positions_A": [[2.349, 20.109, 18.618], [2.406, 21.96, 20.157], [2.428, 21.95, 17.025], [3.999, 22.899, 18.61], [3.955, 24.741, 20.15], [3.936, 24.749, 17.016], [2.365, 25.684, 18.601], [2.398, 27.494, 20.167], [2.417, 27.547, 17.016], [3.988, 28.438, 18.62], [3.957, 30.216, 20.225], [3.94, 30.312, 17.047], [2.366, 31.158, 18.682], [2.411, 32.946, 20.269], [2.439, 32.963, 17.074], [4.002, 33.834, 18.692], [3.934, 35.675, 20.214], [3.9, 35.588, 17.02], [2.34, 36.534, 18.63], [2.409, 38.385, 20.168], [2.436, 38.335, 17.016], [4.003, 39.286, 18.612], [3.942, 41.135, 20.162], [3.915, 41.12, 17.028], [0.148, 18.904, 14.717], [-0.133, 15.8, 14.725], [0.054, 12.674, 14.736], [0.08, 9.227, 14.77], [-0.141, 6.163, 14.744], [0.147, 3.074, 14.72], [-0.148, 0.006, 14.711], [1.564, 17.278, 13.247], [1.603, 14.134, 13.26], [1.555, 10.968, 13.304], [1.601, 7.819, 13.252], [1.574, 4.692, 13.242], [1.585, 1.569, 13.236], [1.597, 20.405, 13.236], [0.0, 15.685, 11.619], [0.0, 12.548, 11.619], [0.0, 9.411, 11.619], [0.0, 6.274, 11.619], [0.0, 3.137, 11.619], [0.0, 21.959, 11.619], [0.0, 18.822, 11.619], [1.585, 14.117, 10.09], [1.585, 10.98, 10.09], [1.585, 7.843, 10.09], [1.585, 4.706, 10.09], [1.585, 1.568, 10.09], [1.585, 20.391, 10.09], [1.585, 17.254, 10.09], [0.0, 12.548, 8.451], [0.0, 9.411, 8.451], [0.0, 6.274, 8.451], [0.0, 3.137, 8.451], [0.0, 0.0, 8.451], [0.0, 18.822, 8.451], [0.0, 15.685, 8.451], [1.585, 10.98, 7.054], [1.585, 7.843, 7.054], [1.585, 4.706, 7.054], [1.585, 1.568, 7.054], [1.585, 20.391, 7.054], [1.585, 17.254, 7.054], [1.585, 14.117, 7.054]]}}, {"contact_thickness": "7 planes", "contact_strains": [0.0026, -0.0077], "area_A2": 69.6, "weight": 0.5, "values": {"electron_barrier_eV": 0.746, "hole_barrier_eV": 1.321, "work_function_of_slab_underside_eV": 4.188, "vacuum_level_change_on_adding_sheet_eV": 0.337, "rigid_work_of_separation_J_per_m2": 1.94, "spacing_between_outer_planes_A": 2.306}, "largest_force_eV_per_A": 0.032, "structure_from_learned_potential": {"cell_A": [[3.17, 0.0, 0.0], [0.0, 21.959, 0.0], [0.0, 0.0, 28.968]], "symbols": ["W", "S", "S", "W", "S", "S", "W", "S", "S", "W", "S", "S", "W", "S", "S", "W", "S", "S", "W", "S", "S", "W", "S", "S", "W", "W", "W", "W", "W", "W", "W", "W", "W", "W", "W", "W", "W", "W", "W", "W", "W", "W", "W", "W", "W", "W", "W", "W", "W", "W", "W", "W", "W", "W", "W", "W", "W", "W", "W", "W", "W", "W", "W", "W", "W", "W", "W", "W", "W", "W", "W", "W", "W"], "positions_A": [[2.283, 20.888, 20.307], [2.342, 22.767, 21.818], [2.375, 22.663, 18.679], [3.938, 23.641, 20.238], [3.885, 25.509, 21.77], [3.865, 25.454, 18.642], [2.292, 26.415, 20.205], [2.341, 28.273, 21.749], [2.352, 28.25, 18.624], [3.932, 29.198, 20.191], [3.891, 31.036, 21.752], [3.881, 31.056, 18.628], [2.299, 31.977, 20.201], [2.32, 33.776, 21.793], [2.334, 33.857, 18.654], [3.907, 34.738, 20.253], [3.88, 36.486, 21.903], [3.854, 36.632, 18.736], [2.286, 37.445, 20.364], [2.306, 39.236, 21.968], [2.332, 39.275, 18.812], [3.895, 40.146, 20.397], [3.872, 42.001, 21.912], [3.835, 41.891, 18.742], [0.048, 18.92, 16.317], [0.068, 15.588, 16.32], [-0.116, 12.421, 16.327], [0.102, 9.332, 16.277], [-0.132, 6.276, 16.279], [0.102, 3.213, 16.277], [-0.109, 0.134, 16.312], [1.572, 17.254, 14.876], [1.606, 14.097, 14.849], [1.579, 10.965, 14.812], [1.58, 7.836, 14.791], [1.594, 4.718, 14.793], [1.566, 1.588, 14.809], [1.609, 20.412, 14.849], [0.0, 15.685, 13.189], [0.0, 12.548, 13.189], [0.0, 9.411, 13.189], [0.0, 6.274, 13.189], [0.0, 3.137, 13.189], [0.0, 21.959, 13.189], [0.0, 18.822, 13.189], [1.585, 14.117, 11.62], [1.585, 10.98, 11.62], [1.585, 7.843, 11.62], [1.585, 4.706, 11.62], [1.585, 1.568, 11.62], [1.585, 20.391, 11.62], [1.585, 17.254, 11.62], [0.0, 12.548, 10.056], [0.0, 9.411, 10.056], [0.0, 6.274, 10.056], [0.0, 3.137, 10.056], [0.0, 0.0, 10.056], [0.0, 18.822, 10.056], [0.0, 15.685, 10.056], [1.585, 10.98, 8.406], [1.585, 7.843, 8.406], [1.585, 4.706, 8.406], [1.585, 1.568, 8.406], [1.585, 20.391, 8.406], [1.585, 17.254, 8.406], [1.585, 14.117, 8.406], [0.0, 9.411, 7.0], [0.0, 6.274, 7.0], [0.0, 3.137, 7.0], [0.0, 21.959, 7.0], [0.0, 18.822, 7.0], [0.0, 15.685, 7.0], [0.0, 12.548, 7.0]]}, "structure_after_dft": {"cell_A": [[3.17, 0.0, 0.0], [0.0, 21.959, 0.0], [0.0, 0.0, 28.968]], "symbols": ["W", "S", "S", "W", "S", "S", "W", "S", "S", "W", "S", "S", "W", "S", "S", "W", "S", "S", "W", "S", "S", "W", "S", "S", "W", "W", "W", "W", "W", "W", "W", "W", "W", "W", "W", "W", "W", "W", "W", "W", "W", "W", "W", "W", "W", "W", "W", "W", "W", "W", "W", "W", "W", "W", "W", "W", "W", "W", "W", "W", "W", "W", "W", "W", "W", "W", "W", "W", "W", "W", "W", "W", "W"], "positions_A": [[2.332, 20.866, 20.212], [2.402, 22.718, 21.749], [2.428, 22.666, 18.596], [3.996, 23.618, 20.193], [3.935, 25.465, 21.744], [3.911, 25.453, 18.609], [2.344, 26.399, 20.201], [2.399, 28.247, 21.743], [2.42, 28.241, 18.611], [3.991, 29.188, 20.198], [3.948, 31.029, 21.74], [3.931, 31.038, 18.606], [2.358, 31.973, 20.192], [2.389, 33.781, 21.76], [2.406, 33.833, 18.608], [3.978, 34.727, 20.215], [3.947, 36.503, 21.825], [3.93, 36.598, 18.646], [2.356, 37.445, 20.283], [2.399, 39.239, 21.867], [2.424, 39.249, 18.679], [3.991, 40.126, 20.289], [3.925, 41.973, 21.801], [3.893, 41.872, 18.605], [0.059, 18.947, 16.327], [0.086, 15.498, 16.351], [-0.146, 12.438, 16.327], [0.146, 9.355, 16.3], [-0.147, 6.282, 16.291], [0.145, 3.214, 16.294], [-0.134, 0.117, 16.307], [1.569, 17.244, 14.878], [1.594, 14.092, 14.825], [1.575, 10.963, 14.814], [1.584, 7.841, 14.809], [1.595, 4.72, 14.807], [1.567, 1.592, 14.816], [1.598, 20.409, 14.834], [0.0, 15.685, 13.211], [0.0, 12.548, 13.211], [0.0, 9.411, 13.211], [0.0, 6.274, 13.211], [0.0, 3.137, 13.211], [0.0, 21.959, 13.211], [0.0, 18.822, 13.211], [1.585, 14.117, 11.643], [1.585, 10.98, 11.643], [1.585, 7.843, 11.643], [1.585, 4.706, 11.643], [1.585, 1.568, 11.643], [1.585, 20.391, 11.643], [1.585, 17.254, 11.643], [0.0, 12.548, 10.075], [0.0, 9.411, 10.075], [0.0, 6.274, 10.075], [0.0, 3.137, 10.075], [0.0, 0.0, 10.075], [0.0, 18.822, 10.075], [0.0, 15.685, 10.075], [1.585, 10.98, 8.454], [1.585, 7.843, 8.454], [1.585, 4.706, 8.454], [1.585, 1.568, 8.454], [1.585, 20.391, 8.454], [1.585, 17.254, 8.454], [1.585, 14.117, 8.454], [0.0, 9.411, 7.047], [0.0, 6.274, 7.047], [0.0, 3.137, 7.047], [0.0, 21.959, 7.047], [0.0, 18.822, 7.047], [0.0, 15.685, 7.047], [0.0, 12.548, 7.047]]}}], "notes_on_the_results": {"notes": ["the sheet is chemically bound, by over 1 J/m², so mixed states may lie in its gap, and the barriers only say where the free sheet's edges would lie"]}, "run_times": ["starting structure from the learned potential PET-MAD, 2 runs (66 to 73 atoms): 59 to 68 s each on 16 vCPUs (AMD EPYC).", "r²SCAN+rVV10 relaxation in our DFT code, 2 runs (66 to 73 atoms): 674 to 886 s each on 16 vCPUs (AMD EPYC).", "r²SCAN+rVV10 single point in our DFT code (66 atoms): 303 s on 16 vCPUs (Intel Xeon).", "r²SCAN+rVV10 single points on the whole and its two parts in our DFT code, 2 runs (66 to 73 atoms): 217 to 668 s each on 16 vCPUs (AMD EPYC, Intel Xeon).", "r²SCAN+rVV10 single point in our DFT code (73 atoms): 93 s on 60 vCPUs (AMD EPYC)."]}